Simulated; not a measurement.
{"formula": "MgSnO3", "space_group": "R3c", "property": "surface energy and band edges", "of": {"face": "(1 0 -1 4)", "terminations": ["O, with Mg at 0.37 Å beneath it as cut", "O, with O at 0.86 Å and Sn at 1.14 Å beneath it as cut"]}, "method": {"name": "r²SCAN on a slab", "program": "dft"}, "notes": ["The slab's two sides differ, so its energy and stress are their means, and any pair of numbers is in the order of the terminations.", "The slab is bare and stoichiometric. A learned potential (PET-OMat) chose its cut.", "The values leave out spin–orbit coupling.", "The remaining notes are on the crystal's structure and ground state.", "The gap in r²SCAN is typically 20 to 30% too narrow, by our tests."], "caution": "Some of these results are doubtful; see the notes after them.", "structure": {"cell": {"a": 5.238, "c": 14.04}, "sites": [["Mg", "6a", 0, 0, 0], ["Sn", "6a", 0, 0, 0.2091], ["O", "18b", 0.0355, 0.3635, 0.2741]], "relaxed_in": "r²SCAN", "starting_structure": "a calculated one from the Alexandria database", "slab": {"atoms": 60, "thickness_A": 16.7, "surface_cell": {"a": 5.24, "b": 7.65, "gamma": 90.0}}}, "values": {"mean_surface_energy_J_per_m2": null, "ionisation_energy_eV": null, "electron_affinity_eV": null}, "ground_state": {"method": "r²SCAN", "program": "dft", "energy_above_hull_meV_per_atom": 6, "magnetic_order": "none"}, "notes_on_the_results": {"notes": ["As cut, the slab has an electric field inside, from a polar cut or from charge that passes between its sides, and it wasn't relaxed. Another termination of this face needn't have one. Such a field tilts a slab's levels, and makes its energy depend on its thickness. So its figures are unreliable, and none is given as a value.", "The cut breaks 10.0 Mg–O (2.18 Å) and 10.0 Sn–O (2.03 to 2.13 Å) bonds per nm², for the two new faces together."], "on_the_method": {"known_error": "None applies, since it gives no value."}}, "run_times": {"this_property": ["The learned potential PET-OMat, first guess at the structure, which DFT may not use (10 atoms): 11 s on 4 vCPUs (AMD EPYC).", "The learned potential PET-OMat, screening and relaxations of candidate slabs, 5 runs (at most 128 atoms): from 52 s (1 face) to 6.6 min (13 faces) on 16 vCPUs, summing to 11 min.", "r²SCAN relaxation in a fixed cell, 2 runs (9 k-points, cell with vacuum): 26 s (40 atoms, 6 steps) and 30 s (60 atoms, 4 steps) on 16 vCPUs (AMD EPYC).", "r²SCAN single point, 16 runs: from 14 s (50 atoms, 16 k-points, cell with vacuum) to 3.1 min (60 atoms, 88 k-points, cell with vacuum) on 16 vCPUs (AMD EPYC), summing to 14 min.", "r²SCAN single point, 6 runs: from 9 s (10 atoms, 120 k-points) to 31 s (40 atoms, 6 k-points, cell with vacuum) on 4 vCPUs (AMD EPYC), summing to 86 s.", "r²SCAN single point with band energies (60 atoms, 12 k-points, bands at 29 k-points, cell with vacuum): 51 s on 16 vCPUs (AMD EPYC).", "r²SCAN single point with band energies (10 atoms, 4×4×4 k-mesh, bands at 1 k-point): 7 s on 4 vCPUs (AMD EPYC).", "HSE06 single point with band energies (10 atoms, 4×4×4 k-mesh, bands at 2 k-points): 14 s on 16 vCPUs (AMD EPYC).", "HSE06 single point (40 atoms, 6 k-points, cell with vacuum): 4.3 min on 16 vCPUs (AMD EPYC).", "Together these used 8.6 vCPU-hours.", "These runs were for 6 cuts of its faces together."]}}